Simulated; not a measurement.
{"formula": "CoTeSe", "space_group": "P2_13", "property": "orbital make-up of the electronic states", "method": {"name": "r²SCAN, with Löwdin's projections of the states", "program": "our DFT code", "known_error": "In our tests on 61 crystals, our DFT code and VASP agreed within 0.05 eV on a centre and 1 point on a share nine times in ten, but another choice of orbitals often changes a share by 10 to 60% of itself, and typically moves a centre by 0.1 eV, or by 0.3 for an early metal's d and 0.7 for a metal's p."}, "notes": ["Our DFT code projects the states on free atoms' orbitals, made orthogonal by Löwdin's method, and our own script averages over energy, so counts and shares are approximate.", "A shell's centre is the mean energy of the middle 80% of its filled states, over all its element's atoms, and its marks are the means around their 10% and 90% points. Its count includes its share of the bonds, so a formally empty shell has one too.", "Energies are from the Fermi level, and states are counted down to −12 eV, or −17 for Te 5s, Te 5p and Se 4p. A shell may have gaps between its marks, so its centre is a mean and needn't be a level. Weight in a distant band can pull a mark far out, and the centre too.", "Densities of states are of both spins, and are converged to about 5%, except beside narrow peaks and in dips. Those at the Fermi level are averaged over about 0.1 eV, so beside a steep edge they take in its tail.", "The rest of the states lies in shells that aren't named, such as most elements' outer s, or in no orbital, as between the atoms. Most metals' empty p shells aren't projected on, so their neighbours' counts and shares take in part of that weight.", "These states are calculated without spin–orbit coupling, which would split Se 4p and Te 5p.", "The remaining notes are on the crystal's structure and ground state.", "Without a U, r²SCAN can turn an insulating sulfide or selenide with moments into a metal, as r²SCAN did GaV₄S₈ in our tests, though most such metals had no gap in HSE06 either.", "r²SCAN can give a metal moments that are too large, or that the real one lacks, and can choose the wrong order."], "caution": "The crystal's structure or ground state is in some doubt; see the notes after the results.", "structure": {"cell": {"a": 6.14}, "sites": [["Co", "4a", 0.0077, 0.0077, 0.0077], ["Te", "4a", 0.3737, 0.3737, 0.3737], ["Se", "4a", 0.6219, 0.6219, 0.6219]], "relaxed_in": "r²SCAN", "starting_structure": "a calculated one from the Alexandria database"}, "values": {"filled_shells": {"Co 3d": {"electrons_per_atom": 7.9, "centre_eV": -2.0, "lower_mark_eV": -4.1, "upper_mark_eV": -1.0}, "Te 5s": {"electrons_per_atom": 1.9, "centre_eV": -12.14, "lower_mark_eV": -14.5, "upper_mark_eV": -7.8}, "Te 5p": {"electrons_per_atom": 4.0, "centre_eV": -4.22, "lower_mark_eV": -7.3, "upper_mark_eV": -1.7}, "Se 4p": {"electrons_per_atom": 4.5, "centre_eV": -4.34, "lower_mark_eV": -7.0, "upper_mark_eV": -1.8}}, "states_at_the_fermi_level_per_eV_per_atom": 0.31, "mean_states_per_eV_per_atom_in_ranges_from_the_fermi_level": {"−1.5 to 0 eV": 0.77, "−0.3 to 0 eV": 0.21, "0 to 0.3 eV": 0.37, "0 to 1.5 eV": 0.55}, "shares_at_the_fermi_level_percent": {"Te 5p": 39, "Co 3d": 34, "Se 4p": 20, "Te 5s": 1, "the rest": 6}, "states_at_the_fermi_level_per_eV_per_atom_of_its_element": {"Co 3d": 0.32, "Te 5s": 0.01, "Te 5p": 0.37, "Se 4p": 0.18}}, "ground_state": {"method": "r²SCAN", "program": "our DFT code", "energy_above_hull_meV_per_atom": 22, "magnetic_order": "ferromagnetic"}, "notes_on_the_results": {"notes": ["Within 1.5 eV of the Fermi level the density of states, per eV and atom and averaged over about 0.1 eV, is highest (2.21) at −1.15 eV. It stays above half of that from −1.78 to −0.98 eV, which reaches beyond those 1.5 eV. Within 1.5 eV of the Fermi level it is lowest (0.19) at −0.15 eV.", "The remaining notes are on the crystal's structure and ground state.", "The Co ions lie on a symmetry axis and, by a rough count from the net moment, may have their d level partly filled, and no run started from a Jahn–Teller distortion that alternates from ion to ion. So r²SCAN could have missed a gap that needs such a distortion, or an order of the orbitals or charges."]}, "run_times": {"this_property": ["Our DFT code, r²SCAN single point with density of states (12 atoms, 6×6×6 k-mesh, 11×11×11 k-mesh for the density of states, spin-polarised): 41 s on 16 vCPUs (AMD EPYC)."]}}